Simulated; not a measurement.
{"formula": "EuFeTeO6", "space_group": "P-31c", "property": "phonon spectrum", "method": {"name": "harmonic phonons by finite displacements in r²SCAN+U", "program": "The DFT code for the forces and phonopy 4.13 for the interpolation, with our own scripts for the force constants and sums", "known_error": "In our tests of r²SCAN on magnetic insulators, mostly with a U, the highest optical frequency at Γ, without any longitudinal shift, was typically 1% from the measured one and at worst 35% (17 crystals), and the entropy, which lacks the spins' part, up to 22% too low (4)."}, "notes": ["The force constants are from frozen waves at 6 distinct wavevectors, on a superlattice that is at least 10 Å across.", "Its magnetic state has less symmetry than its space group, as has any distortion that comes with it, which can split modes, and where it makes two kinds of one named point, the softer is listed.", "The sums over the modes are given whether or not the crystal survives to each temperature, and leave out anharmonicity, thermal expansion and the spins' part.", "An instability between the calculated wavevectors could be missed, as could a weak one to a uniform strain.", "The Debye temperature is that of a Debye spectrum with the same mean frequency, and can lie far from the usual one, which rests on the sound waves.", "The dispersion's lines are in the reciprocal axes of the conventional cell, and run from Γ up to the wave that doubles the primitive cell. A point with * is interpolated, which is least sure for the lowest branches, and can make a real mode imaginary. The moments make some equivalent directions unlike. Each line is only one of those, and its indices don't say which. Without the LO–TO splitting, its longitudinal modes may be too low at ζ = 0, and any interpolated point is less sure.", "The values leave out spin–orbit coupling.", "The remaining notes are on the crystal's structure and ground state.", "r²SCAN puts Eu's filled 4f levels too high, which narrows the gap of a compound of divalent Eu or closes it, and its volume can be 5% too small. It also binds trivalent Eu too weakly, by about 0.6 eV for each Eu atom beyond its usual error, in our test against measurement.", "Beside the open 4f shell of trivalent Ce, Eu or Yb, the gap in r²SCAN+U usually opens at the 4f levels, and was 4 to 8 times too narrow in our tests on five oxides.", "r²SCAN+U can choose the wrong magnetic order, or give one to a crystal that really has none."], "caution": "Some of these results are doubtful; see the notes after them.", "structure": {"cell": {"a": 5.182, "c": 10.003}, "sites": [["Eu", "2b", 0, 0, 0], ["Fe", "2c", "1/3", "2/3", 0.25], ["Te", "2d", "2/3", "1/3", 0.25], ["O", "12i", 0.0134, 0.3725, 0.6421]], "relaxed_in": "r²SCAN+U (U = 2.5 eV on Fe)", "starting_structure": "a guess, made by putting other elements into another crystal's structure, and relaxing or resizing it with learned potentials"}, "values": {"has_imaginary_modes": false, "highest_frequency_cm-1": 705, "optical_frequencies_at_gamma_cm-1": [84, 87, 97, 107, 124, 130, 135, 141, 155, 158, 165, 197, 204, 230, 231, 273, 290, 292, 293, 306, 307, 320, 330, 331, 331, 333, 345, 398, 405, 405, 406, 464, 472, 473, 480, 481, 511, 544, 549, 557, 559, 564, 566, 611, 648, 652, 653, 654, 666, 695, 699], "frequencies_at_zone_boundary_cm-1": {"M": [40, 80, 80, 96, 102, 108, 114, 119, 129, 140, 141, 168, 186, 194, 215, 226, 232, 235, 253, 266, 272, 274, 285, 287, 296, 301, 331, 338, 354, 366, 428, 431, 440, 444, 448, 451, 466, 473, 508, 512, 556, 559, 574, 585, 587, 589, 593, 609, 649, 653, 665, 672, 701, 703], "A": [49, 49, 51, 51, 81, 81, 117, 117, 131, 131, 153, 153, 165, 165, 213, 213, 216, 216, 280, 280, 299, 299, 300, 300, 331, 331, 332, 332, 336, 336, 402, 402, 405, 405, 477, 477, 477, 477, 495, 495, 548, 548, 557, 557, 561, 561, 642, 642, 651, 651, 653, 653, 697, 697], "L": [71, 73, 87, 87, 96, 97, 116, 116, 134, 136, 156, 157, 188, 189, 217, 218, 240, 240, 258, 261, 272, 272, 283, 288, 296, 299, 334, 335, 359, 360, 428, 432, 437, 440, 453, 455, 469, 472, 507, 508, 555, 556, 569, 573, 600, 601, 601, 603, 646, 647, 671, 671, 702, 702]}, "dispersion_cm-1": {"(ζ, 0, 0)": {"ζ = 0": [0, 0, 0, 84, 87, 97, 107, 124, 130, 135, 141, 155, 158, 165, 197, 204, 230, 231, 273, 290, 292, 293, 306, 307, 320, 330, 331, 331, 333, 345, 398, 405, 405, 406, 464, 472, 473, 480, 481, 511, 544, 549, 557, 559, 564, 566, 611, 648, 652, 653, 654, 666, 695, 699], "ζ = 1/4*": [53, 64, 68, 94, 101, 103, 104, 112, 129, 135, 144, 159, 163, 167, 205, 212, 225, 231, 261, 277, 292, 298, 300, 302, 308, 318, 328, 334, 338, 350, 416, 416, 422, 429, 449, 468, 476, 485, 496, 496, 550, 553, 560, 566, 575, 584, 605, 636, 650, 651, 655, 671, 700, 702], "ζ = 1/2": [49, 77, 81, 95, 103, 107, 112, 117, 131, 140, 145, 169, 190, 195, 219, 224, 227, 236, 249, 267, 271, 272, 285, 286, 297, 302, 330, 338, 351, 366, 430, 432, 438, 441, 443, 450, 469, 478, 502, 511, 557, 558, 572, 586, 588, 590, 598, 609, 649, 653, 665, 675, 701, 704]}, "(ζ, ζ, 0)": {"ζ = 0": [0, 0, 0, 84, 87, 97, 107, 124, 130, 135, 141, 155, 158, 165, 197, 204, 230, 231, 273, 290, 292, 293, 306, 307, 320, 330, 331, 331, 333, 345, 398, 405, 405, 406, 464, 472, 473, 480, 481, 511, 544, 549, 557, 559, 564, 566, 611, 648, 652, 653, 654, 666, 695, 699], "ζ = 1/3*": [69, 78, 89, 97, 113, 120, 124, 126, 132, 141, 142, 147, 198, 199, 202, 215, 232, 234, 250, 254, 282, 283, 294, 297, 301, 301, 312, 314, 360, 373, 425, 428, 439, 442, 446, 450, 468, 474, 511, 512, 559, 561, 580, 584, 589, 596, 598, 601, 646, 648, 671, 675, 704, 704], "ζ = 1/2": [40, 80, 80, 96, 102, 108, 114, 119, 129, 140, 141, 168, 186, 194, 215, 226, 232, 235, 253, 266, 272, 274, 285, 287, 296, 301, 331, 338, 354, 366, 428, 431, 440, 444, 448, 451, 466, 473, 508, 512, 556, 559, 574, 585, 587, 589, 593, 609, 649, 653, 665, 672, 701, 703]}, "(0, 0, ζ)": {"ζ = 0": [0, 0, 0, 84, 87, 97, 107, 124, 130, 135, 141, 155, 158, 165, 197, 204, 230, 231, 273, 290, 292, 293, 306, 307, 320, 330, 331, 331, 333, 345, 398, 405, 405, 406, 464, 472, 473, 480, 481, 511, 544, 549, 557, 559, 564, 566, 611, 648, 652, 653, 654, 666, 695, 699], "ζ = 1/4*": [25, 26, 43, 70, 73, 107, 113, 118, 123, 138, 143, 154, 164, 164, 201, 208, 225, 225, 275, 287, 293, 296, 304, 304, 326, 330, 331, 331, 333, 342, 399, 404, 405, 405, 473, 474, 476, 479, 480, 508, 544, 551, 555, 558, 563, 564, 621, 649, 652, 653, 653, 660, 696, 698], "ζ = 1/2": [49, 49, 51, 51, 81, 81, 117, 117, 131, 131, 153, 153, 165, 165, 213, 213, 216, 216, 280, 280, 299, 299, 300, 300, 331, 331, 332, 332, 336, 336, 402, 402, 405, 405, 477, 477, 477, 477, 495, 495, 548, 548, 557, 557, 561, 561, 642, 642, 651, 651, 653, 653, 697, 697]}}, "density_of_states": {"bin_width_cm-1": 40, "percent_of_modes": [0, 4, 10, 7, 4, 7, 5, 10, 6, 1, 7, 7, 4, 4, 7, 3, 7, 4]}, "mean_frequency_cm-1": 361, "mean_frequency_by_element_cm-1": {"Eu": 117, "Fe": 257, "Te": 250, "O": 437}, "debye_temperature_of_the_mean_frequency_K": 692, "widest_gap_cm-1": 28, "branch_groups": [{"branches": 30, "range_cm-1": [0, 377], "kinetic_energy_percent": {"O": 47, "Eu": 20, "Fe": 18, "Te": 16}}, {"branches": 10, "range_cm-1": [398, 516], "kinetic_energy_percent": {"O": 86}}, {"branches": 12, "range_cm-1": [544, 685], "kinetic_energy_percent": {"O": 94}}, {"branches": 2, "range_cm-1": [695, 705], "kinetic_energy_percent": {"O": 99}}], "zero_point_energy_meV_per_atom": 67.0, "vibrational_free_energy_meV_per_atom": {"50 K": 67, "100 K": 65, "200 K": 56, "298 K": 40, "600 K": -46, "1000 K": -216}, "vibrational_entropy_J_per_K_mol_atoms": {"50 K": 1.4, "100 K": 4.9, "200 K": 12.6, "298 K": 19.4, "600 K": 34.4, "1000 K": 46.5}, "isochoric_heat_capacity_J_per_K_mol_atoms": {"50 K": 3.0, "100 K": 7.6, "200 K": 14.9, "298 K": 18.9, "600 K": 23.1, "1000 K": 24.2}, "isochoric_specific_heat_at_298_K_J_per_g_K": 0.395, "mean_on_site_force_constant_N_per_m": {"Eu": 150, "Fe": 264, "Te": 693, "O": 208}, "rms_displacement_along_one_axis_at_298_K_Å": {"Eu": 0.074, "Fe": 0.072, "Te": 0.06, "O": 0.085}, "rms_displacement_along_one_axis_at_0_K_Å": {"Eu": 0.033, "Fe": 0.039, "Te": 0.029, "O": 0.056}, "rms_displacement_by_axis_at_298_K_Å": {"Eu": {"c": 0.066, "perpendicular to c": 0.078}, "Fe": {"c": 0.087, "perpendicular to c": 0.063}, "Te": {"c": 0.067, "perpendicular to c": 0.057}, "O": {"c": 0.088, "perpendicular to c": 0.083}}}, "ground_state": {"method": "r²SCAN+U", "program": "dft", "energy_above_hull_meV_per_atom": 0, "magnetic_order": "ferromagnetic"}, "notes_on_the_results": {"notes": ["With so small a gap the electrons are smeared by 0.15 eV, as a metal's are, which can put some of them across it.", "The band gap in r²SCAN+U is too small for Born charges, so the LO–TO splitting is left out near Γ, and the top of each band of modes may be too low. So may the highest frequency, and any gap between the bands may be too wide or not be real.", "The zone's boundary is listed only where a wave doubles the cell. The softest mode there has 64% of its kinetic energy on Eu, 14% on Te, 12% on O and 11% on Fe, and moves the atoms mostly perpendicular to c. Eu moves furthest.", "The forces are those of its calculated ferromagnetic order at 0 K.", "The remaining notes are on the crystal's structure and ground state.", "Its Eu has a moment of about 6 μB, which marks it as trivalent, or nearly so. The real trivalent ion has no moment in its ground state, since its orbital moment, which is left out here, cancels its spin. r²SCAN+U also puts its one empty majority-spin 4f level at or just above the Fermi level, which closes any real gap or makes it far too narrow.", "A distortion to a lower symmetry strains the crystal by up to 0.9% and shifts atoms by up to 0.02 Å, which is averaged out in the structure that is given."]}, "run_times": {"this_property": ["r²SCAN+U single point, 134 runs (spin-polarised): from 45 s (18 atoms, 192 k-points) to 7.5 min (36 atoms, 96 k-points) on 16 vCPUs, summing to 7.6 h.", "phonopy, phonon spectrum and thermal properties from given force constants (18 atoms): 2 s on 4 vCPUs (AMD EPYC).", "phonopy, phonon density of states from given force constants (18 atoms): 1 s on 4 vCPUs (AMD EPYC).", "phonopy, phonon dispersion from given force constants (18 atoms): 1 s on 4 vCPUs (AMD EPYC).", "Together these used 121 vCPU-hours."]}}